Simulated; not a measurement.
{"formula": "MnTa2O6", "space_group": "P4_2/mnm", "property": "relaxed structure and formation energy", "method": {"name": "r²SCAN+U (U = 1.7 eV on Mn)", "program": "dft", "known_error": "On oxides and halides with a U in our tests, it missed measured formation enthalpies by 0.03 eV per atom and volumes by 1% on average. Its competing phases and elements may have used any of our builds. Put on one zero, their energies agreed within 0.13 meV per atom in nine of ten, but about one magnetic run in fifty ended in another state."}, "notes": ["A learned potential took the relaxation's first steps, and DFT finished it. No distortion of lower symmetry was looked for, except any that an order of spins or orbitals brings, so the crystal may be unstable against one.", "The values with spin–orbit coupling rest on a further run, with no atom moved and the spins started along c. All the others leave it out.", "The hull is built from a list of measured and predicted phases of these elements, in the same method. Most of those were relaxed by a learned potential and then loosely by DFT, which in a few left the potential's cell as it was.", "The energies of the metals with a U, and of O₂, F₂ and Cl₂, each have a shift that is fitted to measured formation enthalpies.", "A label such as O1 counts that element's sites, in the structure's order.", "The formation energy is relative to Mn's fitted energy, bcc Ta and O₂'s fitted energy.", "The relaxed crystal is itself among the listed phases, one from the Materials Project.", "Its gap is called direct or indirect in the zone of the magnetic cell, which is twice as large as the crystal's primitive cell and folds its bands.", "In our tests on oxides of divalent Mn or Ni, the gap in r²SCAN with a U was mostly too narrow, by up to 1.8 eV.", "r²SCAN+U can choose the wrong magnetic order, or give one to a crystal that really has none."], "structure": {"cell": {"a": 4.78, "c": 9.317}, "sites": [["Mn", "2a", 0, 0, 0], ["Ta", "4e", 0, 0, 0.3324], ["O", "4f", 0.3151, 0.3151, 0], ["O", "8j", 0.293, 0.293, 0.3182]], "relaxed_in": "r²SCAN+U (U = 1.7 eV on Mn)", "before_relaxation": {"source": "a calculated one from the Materials Project", "space_group": "P4_2/mnm", "cell": {"a": 4.774, "c": 9.309}, "sites": [["Mn", "2a", 0, 0, 0], ["Ta", "4e", 0, 0, 0.3325], ["O", "4f", 0.3134, 0.3134, 0], ["O", "8j", 0.2938, 0.2938, 0.3196]]}}, "values": {"formation_energy_eV_per_atom": -2.992, "energy_above_hull_meV_per_atom": 10, "band_gap_eV": 2.32, "gap_is_direct": true, "least_direct_gap_eV": 2.32, "density_g_per_cm3": 8.0, "volume_Å3_per_atom": 11.83, "magnetic_order": "antiferromagnetic", "kind_of_order_is_decided_in_this_method": true, "net_moment_μB_per_formula_unit": 0.0, "formation_energy_with_spin_orbit_eV_per_atom": -2.989, "band_gap_with_spin_orbit_eV": 2.31, "dimensions_of_bonding": 3, "is_polar": false, "nearest_neighbours_Å": {"Ta–O": 1.98, "Mn–O": 2.13}, "neighbours": {"Mn": "6 O (2 at 2.13 and 4 at 2.20 Å) [MnO₆ octahedron, angles 79 to 101°]", "Ta": "6 O (2 at 1.98, 2 at 1.99 and 2 at 2.00 Å) [TaO₆ octahedron, angles 77 to 96°]", "O1": "2 Ta at 2.00 Å and 1 Mn at 2.13 Å", "O2": "2 Ta at 1.98 and 1.99 Å (139° apart) and 1 Mn at 2.20 Å"}, "shortest_distances_of_other_pairs_Å": {"Mn–Ta": 3.1, "Ta–Ta": 3.12}, "lowest_mixture_of_other_formulas": [{"formula": "Ta2O5", "space_group": "C2/c", "share_of_atoms": 0.518, "formation_energy_eV_per_atom": -3.196, "structure_is_by_analogy": true}, {"formula": "Mn3Ta2O8", "space_group": "C2/c", "share_of_atoms": 0.481, "formation_energy_eV_per_atom": -2.702, "structure_is_by_analogy": true}], "energy_above_that_mixture_meV_per_atom": -34}, "measured": ["Measured on MnTa2O6 (tantalite, Pbcn): density 8.1 g/cm³.", "Measured on MnTa2O6 (manganotantalite, Pbcn): density 8.003 g/cm³ (given as specific gravity).", "Measured on Ta2MnO6 (Pbcn): volume 11.71 Å³/atom (diffraction)."], "notes_on_the_results": {"notes": ["Through its 6 O, Mn shares edges with 2 Ta, and corners with 8 Ta. Through its 6 O, Ta shares edges with 1 Mn and 1 Ta, and corners with 4 Mn and 4 Ta (Ta–O–Ta 139°).", "The crystal lies 10 meV per atom above another structure of this formula, a measured one (COD 8103683) in space group Pbcn. That structure has a formation energy of −3.002 eV per atom and 11.8 Å³ per atom, and is listed with 36 atoms in its primitive cell. On its own mesh of k-points, that structure's gap is 3.2 eV in r²SCAN+U (a full calculation may find another magnetic order, and a gap that differs by about 1 eV).", "The Mn₃Ta₂O₈ in the mixture lies 18 meV per atom below a measured form, which is in space group I4_1/a (COD 4343261).", "Occupations of the d shells' natural orbitals, out of 1 for each spin, with U = 1.7 eV on Mn: Mn, majority 1.00 × 2, 0.99, 0.98 × 2 and minority 0.09 × 2, 0.03 × 2, 0.02."]}, "run_times": {"relaxation_and_ground_state": ["r²SCAN+U single point, 10 runs (spin-polarised): from 7 s (18 atoms, 32 k-points, light settings) to 92 s (36 atoms, 96 k-points) on 4 vCPUs, summing to 4.5 min.", "r²SCAN+U relaxation (18 atoms, 75 k-points, spin-polarised, 5 steps): 18 s on 4 vCPUs (AMD EPYC 9R45).", "r²SCAN+U single point with band energies (36 atoms, 96 k-points, bands at 58 k-points, spin-polarised): 5 s on one H100 GPU.", "r²SCAN+U single point with band energies, 2 runs (36 atoms, spin-polarised): 50 s (16 k-points, bands at 12 k-points) and 2.2 min (96 k-points, bands at 4 k-points) on 4 vCPUs (Intel Xeon 6975P-C).", "r²SCAN+U+SOC single point with band energies (36 atoms, 16 k-points, bands at 12 k-points): 16 s on one H100 GPU.", "Together these used 31 vCPU-minutes and 21 s of an H100."]}}